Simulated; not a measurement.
{"formula": "Ba12Ir2Au5", "space_group": "C2/m", "property": "Mössbauer parameters", "of": {"nucleus": "197Au"}, "method": {"name": "r²SCAN", "program": "dft", "known_error": "Those of linear gold(I) were 11 to 38% too small, and those of square-planar gold(III) up to 1.9 mm/s off, most of all where the measured one is near zero."}, "notes": ["Spin–orbit coupling is left out, which can move the gradients at and beside Ir and Au. In our tests it moved some heavy elements' by next to nothing, and Bi's in Bi₂Se₃ by over half.", "The line was fitted to shifts from −1.47 to +2.45 mm/s, so one outside that range may be further off."], "caution": "Some of these results are doubtful; see the notes after them.", "structure": {"cell": {"a": 18.43, "b": 8.702, "c": 10.436, "beta": 106.33}, "sites": [["Ba", "4i", 0.0062, 0, 0.8101], ["Ba", "4i", 0.4994, 0, 0.2103], ["Ba", "8j", 0.1508, 0.2474, 0.5688], ["Ba", "8j", 0.1679, 0.2637, 0.0916], ["Ir", "4g", 0, 0.2588, 0], ["Au", "2c", 0, 0, 0.5], ["Au", "4i", 0.3015, 0, 0.6399], ["Au", "4i", 0.3105, 0, 0.1658]], "relaxed_in": "r²SCAN", "starting_structure": "a calculated one from the Alexandria database"}, "values": {"sites": {"Au1": {"isomer_shift_mm_per_s": null, "quadrupole_splitting_mm_per_s": -1.62, "Vzz_1e21_V_per_m2": -15.3, "asymmetry": 0.02, "Vzz_axis": "along b"}, "Au2": {"isomer_shift_mm_per_s": null, "quadrupole_splitting_mm_per_s": -0.41, "Vzz_1e21_V_per_m2": -3.8, "asymmetry": 0.26, "Vzz_axis": "towards a neighbouring Ba"}, "Au3": {"isomer_shift_mm_per_s": null, "quadrupole_splitting_mm_per_s": 0.32, "Vzz_1e21_V_per_m2": 3.01, "asymmetry": 0.15, "Vzz_axis": "along b"}}}, "ground_state": {"method": "r²SCAN", "program": "dft", "energy_above_hull_meV_per_atom": null, "magnetic_order": "none"}, "notes_on_the_results": {"notes": ["The parameters are for atoms at rest. Velocities are for the γ ray of 77.3 keV. The splitting has the sign of eQVzz, for the ground level's tabulated quadrupole moment Q of +547 mb (Stone, IAEA, INDC(NDS)-0833, 2021). A site's number counts its element's sites in the structure's order.", "At Au1 the isomer shift comes out as +8.20 mm/s.", "At Au2 the isomer shift comes out as +7.66 mm/s.", "At Au2, a coarser mesh of k-points changes the quadrupole splitting by 0.03 mm/s.", "At Au3 the isomer shift comes out as +7.62 mm/s.", "By Löwdin's projections in the DFT code, Au1's d orbitals hold 9.72 electrons, and dxy + dx²−y² − (dxz + dyz)/2 − dz² is −0.02, with z along the axis of Vzz; Au2's d orbitals hold 9.72 electrons, and dxy + dx²−y² − (dxz + dyz)/2 − dz² is −0.01, with z along the axis of Vzz; Au3's d orbitals hold 9.73 electrons, and dxy + dx²−y² − (dxz + dyz)/2 − dz² is 0.00, with z along the axis of Vzz. These counts move charge from anions to cations, so they compare only between sites with like neighbours, and to about 0.03 electron. A positive imbalance makes Vzz more positive, but uneven p orbitals, which aren't counted, often outweigh it.", "The isomer shift is against a source in Pt, from the density at the nucleus by a straight line that is fitted to the measured shifts of 12 sites. It misses those by nearly a fifth of their range, so the shift isn't given as a value.", "The remaining notes are on the crystal's structure and ground state.", "We don't give the energy above the hull, which is in doubt."]}, "run_times": {"this_property": ["r²SCAN single point with electric field gradients (19 atoms, 240 k-points): 96 s on 16 vCPUs (Intel Xeon).", "r²SCAN single point with electric field gradients on a coarser k-mesh as a check (19 atoms, 120 k-points): 2.6 min on 4 vCPUs (Intel Xeon).", "r²SCAN single point (19 atoms, 120 k-points): 30 s on 16 vCPUs (AMD EPYC).", "Together these used 44 vCPU-minutes."]}}